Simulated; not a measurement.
{"formula": "Tl3SmSb2Se6", "space_group": "C2/m", "property": "electric field gradients and quadrupole couplings", "method": {"name": "r²SCAN+rVV10", "program": "our DFT code", "known_error": "In our tests on 74 crystals, 83 quadrupole couplings of various elements lay typically 10% from the measured ones, and within 25% four times in five, though small ones can be far off."}, "notes": ["The gradients are for atoms at rest. Vzz is the tensor's principal value of largest size. A coupling is the size of eQVzz/h, for the isotope's tabulated quadrupole moment Q (Stone, IAEA, INDC(NDS)-0833, 2021). A site's number counts its element's sites in the structure's order.", "Spin–orbit coupling is left out, which can move the gradients at and beside Tl and Sb. In our tests it moved some heavy elements' by next to nothing, and Bi's in Bi₂Se₃ by over half.", "We haven't compared a gradient at Tl1 and Tl2 with measurement, so the known error doesn't cover it.", "Any hyperfine field from the 4f moments of Sm is left out.", "The remaining notes are on the crystal's structure and ground state.", "Sm is calculated as trivalent, with its 4f electrons held in the core, so their moment and levels are left out. Its PAW file is pslibrary's, regenerated with an added f projector that was set by agreement with VASP.", "Sm's empty 4f level may really lie below the conduction band, and narrow the gap.", "Without spin–orbit coupling, a narrow gap in r²SCAN+rVV10 of a compound of Sb, Te, Hg or Tl can be too wide as well as too narrow.", "With spin–orbit coupling a gap in r²SCAN+rVV10 is usually too narrow, so it needn't be nearer the real one than the gap without.", "The ground state's values with spin–orbit coupling are our DFT code's without it, plus the changes that VASP finds in r²SCAN, since our DFT code can't add it with our PAW files that hold 4f electrons in the core."], "caution": "The crystal's structure or ground state is in some doubt; see the notes after the results.", "structure": {"cell": {"a": 7.254, "b": 12.558, "c": 7.942, "beta": 107.7}, "sites": [["Tl", "2a", 0, 0, 0], ["Tl", "4g", 0, 0.3362, 0], ["Sm", "2d", 0, 0.5, 0.5], ["Sb", "4h", 0, 0.1665, 0.5], ["Se", "4i", 0.2315, 0, 0.7084], ["Se", "8j", 0.2397, 0.3314, 0.7123]], "relaxed_in": "r²SCAN+rVV10", "starting_structure": "a calculated one from the Alexandria database"}, "values": {"sites": {"Tl1": {"Vzz_1e21_V_per_m2": -6.15, "asymmetry": 0.32}, "Tl2": {"Vzz_1e21_V_per_m2": -6.13, "asymmetry": 0.15}, "Sm": {"Vzz_1e21_V_per_m2": null}, "Sb": {"Vzz_1e21_V_per_m2": -1.96, "asymmetry": 0.2, "Vzz_axis": "at 55° to its shortest bond (to Se)", "isotope": "121Sb", "quadrupole_coupling_size_MHz": 25.8, "highest_NQR_line_MHz": 7.67}, "Se1": {"Vzz_1e21_V_per_m2": -16.9, "asymmetry": 0.1}, "Se2": {"Vzz_1e21_V_per_m2": -16.3, "asymmetry": 0.04}}}, "ground_state": {"method": "r²SCAN+rVV10", "program": "our DFT code", "energy_above_hull_meV_per_atom": 6, "magnetic_order_without_4f_moments": "none"}, "notes_on_the_results": {"notes": ["In 10²¹ V/m², Vzz comes out as +3.87 (asymmetry 0.36) at Sm. That isn't given as a value, since the 4f electrons are frozen as a round shell, which leaves out their own gradient.", "By Löwdin's projections, Sb's p orbital along the axis of Vzz holds 0.80 electrons, and the two across it 0.79 each on average. These counts move charge from anions to cations, so they compare only between sites with like neighbours, and to about 0.03 electron. In our tests an imbalance of under 0.2 electron followed the gradient poorly.", "The remaining notes are on the crystal's structure and ground state.", "The ground state's band edges weren't searched for again with spin–orbit coupling, so its gap with that may be too wide."]}, "run_times": {"this_property": ["Our DFT code, r²SCAN+rVV10 single point with electric field gradients (12 atoms, 5×5×5 k-mesh): 17 s on 16 vCPUs (Intel Xeon).", "Our DFT code, r²SCAN+rVV10 single point (12 atoms, 5×5×5 k-mesh): 10 s on 16 vCPUs (AMD EPYC).", "Together these used 7.2 vCPU-minutes."]}}